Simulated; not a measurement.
{"formula": "RbAtF2", "space_group": "R-3m", "property": "effective masses", "method": {"name": "r²SCAN without spin–orbit coupling or phonons, as the bare bands' conductivity masses, averaged over each edge's carriers at 300 K", "program": "The DFT code and BoltzTraP2 26.3.1", "known_error": "Without spin–orbit coupling, masses in compounds of Tl, Pb, Bi, Po or At can be far off, and in our tests on two lead chalcogenides were about four times the measured ones or more."}, "notes": ["A carrier's mass is the harmonic mean over directions.", "The distance to the next band is the least at one k-point, among the states within 0.1 eV of the edge.", "Spin–orbit coupling on its heavy atoms can change the masses markedly.", "Spin–orbit coupling splits a degenerate valence top, and can make the holes' density-of-states mass lighter.", "Coordinates of k are in the reciprocal axes of the conventional cell.", "The remaining notes are on the crystal's structure and ground state.", "Nearly all the compounds of At from which the hull is built are copies of like elements' compounds, so a missing competing phase is likelier than usual.", "Spin–orbit coupling, left out unless a result names it, is strong in At. In our r²SCAN tests it raised four astatides' formation energies by 0.2 eV per At atom, lowered KAtF₄'s by as much, and narrowed the astatides' gaps by up to 0.9 eV.", "The gap of a halide in r²SCAN is typically 25 to 35% too narrow, by our tests.", "With spin–orbit coupling a gap in r²SCAN is usually too narrow, so it needn't be nearer the real one than the gap without."], "values": {"electron_mass_mₑ": 0.86, "electron_masses_by_direction_mₑ": {"in the ab plane": 1.1, "along c": 0.59}, "electron_density_of_states_mass_mₑ": 0.88, "effective_density_of_conduction_states_at_300_K_per_cm3": 2.1e+19, "conduction_bottom_at": "zone-boundary point k = (0, 0, 1.5)", "distance_to_the_next_conduction_band_eV": 2.76, "hole_mass_mₑ": 2.3, "hole_masses_by_direction_mₑ": {"in the ab plane": 1.6, "along c": 31}, "hole_density_of_states_mass_mₑ": 5.0, "effective_density_of_valence_states_at_300_K_per_cm3": 2.8e+20, "valence_top_at": "Γ", "distance_to_the_next_valence_band_eV": 0.0}, "structure": {"cell": {"a": 4.621, "c": 19.314}, "sites": [["Rb", "3a", 0, 0, 0], ["At", "3b", 0, 0, 0.5], ["F", "6c", 0, 0, 0.3864]], "relaxed_in": "r²SCAN", "starting_structure": "a guess, made by putting other elements into another crystal's structure, with its cell estimated from like compounds, by learned potentials and a fit to DFT's volumes"}, "ground_state": {"method": "r²SCAN", "program": "dft", "energy_above_hull_meV_per_atom": 64, "magnetic_order": "none"}, "notes_on_the_results": {"notes": ["Two bands meet at the valence top, to within 5 meV."]}, "run_times": {"this_property": ["r²SCAN single point with band energies, 5 runs (4 atoms, 108 k-points): from 6 s (bands at 58 k-points) to 18 s (bands at 320 k-points) on 4 vCPUs (Intel Xeon), summing to 65 s.", "BoltzTraP2, band interpolation and Boltzmann transport (4 atoms, 3 bands, 396 irreducible k-points): 5 s on 4 vCPUs (Intel Xeon).", "Together these used 4.7 vCPU-minutes."]}}